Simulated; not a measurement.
{"formula": "AgRhAsO6", "space_group": "P-31c", "property": "plasma frequency and Fermi velocity", "method": {"name": "r²SCAN", "program": "The DFT code and BoltzTraP2 26.3.1", "known_error": "In our tests on 28 metals, its plasma frequencies missed the measured ones by 13% in the median and were mostly too high, most of all in the magnets Fe and FeSn, at 1.7 and 2.6 times the measured."}, "notes": ["BoltzTraP2 interpolated the bands from 330 irreducible k-points. The sums over the Fermi surface are at 300 K, without spin–orbit coupling. The plasma frequency is Drude's, unscreened. All electrons are taken to have one mean free path λ, which isn't calculated. Correlations that make electrons heavier are left out.", "These are the figures of the magnetic order that is given, and can change much with that order.", "The remaining notes are on the crystal's structure and ground state.", "Without a U, r²SCAN can turn an insulating oxide or halide with moments into a metal.", "r²SCAN can give a metal moments that are too large, or that the real one lacks, and can choose the wrong order."], "caution": "The crystal's structure or ground state is in some doubt; see the notes after the results.", "values": {"plasma_frequency_eV": 1.3, "rms_fermi_velocity_1e5_m_per_s": 1.33, "resistivity_times_mean_free_path_1e-16_ohm_m2": 42.9, "lowest_plasma_frequency_eV": 1.27, "highest_plasma_frequency_eV": 1.36, "resistivity_times_mean_free_path_along_best_axis_1e-16_ohm_m2": 41.4, "resistivity_times_mean_free_path_along_worst_axis_1e-16_ohm_m2": 46.1, "spin_polarisation_of_current_percent": -81}, "structure": {"cell": {"a": 5.011, "c": 9.255}, "sites": [["Ag", "2b", 0, 0, 0], ["Rh", "2c", "1/3", "2/3", 0.25], ["As", "2d", "2/3", "1/3", 0.25], ["O", "12i", 0.0151, 0.3782, 0.6382]], "relaxed_in": "r²SCAN", "starting_structure": "a calculated one from the Alexandria database"}, "ground_state": {"method": "r²SCAN", "program": "dft", "energy_above_hull_meV_per_atom": 103, "magnetic_order": "ferrimagnetic"}, "notes_on_the_results": {"notes": ["The plasma frequency is 1.27 eV in the ab plane and 1.36 along c, with a root mean square of 1.30.", "The resistivity times λ is 41.4 × 10⁻¹⁶ Ω m² in the ab plane and 46.1 along c, with a harmonic mean of 42.9.", "The mean plasma frequency is 0.40 eV for the majority spin and 1.24 eV for the minority spin, which add in squares. In these sums the two spins have 0.08 and 0.33 states per eV and atom, with root-mean-square velocities of 0.92 and 1.41 × 10⁵ m/s. With one relaxation time, the current's spin polarisation is 81%, in favour of the minority spin.", "The remaining notes are on the crystal's structure and ground state.", "In its magnetic order, a distortion shifts atoms by up to 0.02 Å, which is averaged out in the structure that is given.", "The ground state leaves out spin–orbit coupling, which is strong on Rh, and can change or remove the moments, and with them the order and any gap."]}, "run_times": {"this_property": ["r²SCAN single point with band energies, 5 runs (18 atoms, 600 k-points, spin-polarised): from 32 s (bands at 50 k-points) to 1.7 min (bands at 320 k-points) on 16 vCPUs (AMD EPYC), summing to 5.4 min.", "BoltzTraP2, band interpolation and Boltzmann transport, 3 runs (18 atoms, 13 bands): from 6 s (50 irreducible k-points) to 7 s (330 irreducible k-points) on 4 vCPUs (AMD EPYC), summing to 19 s.", "Together these used 87 vCPU-minutes."]}}